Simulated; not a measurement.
{"formula": "Pt3Se4", "space_group": "R-3m", "property": "band gap", "method": {"name": "HSE06, without phonons or spin–orbit coupling, but for the values that name the coupling", "program": "dft", "known_error": "In our tests HSE06 closed several narrow gaps, of up to 0.3 eV, and an optical one of 0.75 eV. A zero can also be false where the real crystal has a lower symmetry."}, "notes": ["The calculation keeps the crystal's symmetry, so it could miss a gap that needs orbitals or charges to order, or atoms to pair."], "structure": {"cell": {"a": 3.741, "c": 34.63}, "sites": [["Pt", "3a", 0, 0, 0], ["Pt", "6c", 0, 0, 0.1436], ["Se", "6c", 0, 0, 0.296], ["Se", "6c", 0, 0, 0.4443]], "relaxed_in": "r²SCAN+rVV10", "starting_structure": "a calculated one from the Alexandria database"}, "values": {"band_gap_eV": 0.0, "band_gap_with_spin_orbit_eV": 0.0}, "ground_state": {"method": "r²SCAN+rVV10", "program": "dft", "energy_above_hull_meV_per_atom": 24, "band_gap_eV": 0.0, "band_gap_with_spin_orbit_eV": 0.0, "magnetic_order": "none"}, "notes_on_the_results": {"notes": ["When HSE06 is made self-consistent with spin–orbit coupling, there is still no gap."]}, "run_times": {"this_property": ["HSE06 single point with band energies (7 atoms, 98 k-points, bands at 7 k-points): 85 s on 16 vCPUs (AMD EPYC).", "HSE06 single point (7 atoms, 98 k-points): 23 s on 16 vCPUs (AMD EPYC).", "r²SCAN+SOC single point with band energies (7 atoms, 196 k-points, with a search for the band edges over many further k-points): 20 s on 16 vCPUs (AMD EPYC).", "HSE06+SOC single point with band energies (7 atoms, 98 k-points, bands at 4 k-points): 4.3 min on 16 vCPUs (AMD EPYC).", "r²SCAN single point, 2 runs (7 atoms): 5 s (100 k-points) and 14 s (784 k-points) on 4 vCPUs (AMD EPYC).", "r²SCAN single point with band energies (7 atoms, 432 k-points, bands at 160 k-points): 37 s on 4 vCPUs (Intel Xeon).", "Together these used 1.8 vCPU-hours."]}}